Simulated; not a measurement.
{"property": "segregation of a dopant, solute or vacancy to a planar fault", "host": "Cu", "host_structure": "fcc", "fault": "coherent twin boundary on (1 1 1)", "guest": "Ge on a site of Cu", "series": ["Guests on sites of Cu at the coherent twin boundary on (1 1 1) in fcc Cu"], "definition": "A segregation energy is that of the cell with the guest at a site, less that with it at the reference, 8.3 Å from the fault's middle. A negative one means that the fault binds the guest.", "method": "r²SCAN, with plane waves and PAW, in a fixed periodic cell of 192 sites, in which the faults lie 17 Å apart and the guest 8.8 Å from its images. The learned potential PET-MAD, which knows no charge, relaxed 15 starts, with the guest or its neighbours pushed off each site. r²SCAN relaxed every atom, from each ideal site, keeping each start's symmetry. The plane waves faded out smoothly about a cutoff of 450 eV, with Gaussian smearing of 0.2 eV, and energies are taken to zero width. It was relaxed on 4×4×1 k-points, and its energy is on 7×7×2. The DFT code's search for lower electronic states ran on each final structure, on the coarser mesh, and included magnetic ones. PBEsol and RPBE repeated the main sites as single points on r²SCAN's structures, at 360 and 360 eV. The structures were scaled by 0.997 for PBEsol and 1.027 for RPBE, which brings the pure host to that functional's own volume. There is no spin–orbit coupling, and no vibration or temperature. Neighbours are listed out to 3.08 Å, or to 1.22 times the nearest one's distance if that is more.", "known_errors": "No segregation energy has been checked directly. The changes that they imply in an intrinsic fault's energy missed their check against four measured alloys of Cu and Ag, with 5 to 10% of solute: all fell, as measured, but the median error was 75% (8 mJ/m²), and the three of Cu fell too far. Wider or longer cells, or denser k-meshes, moved the energies of ten substitutional solutes in nonmagnetic elemental metals by 0.005 eV (5%) on average, and at most by 0.02. Larger cells weren't tried in compounds. A search with three times the starts and no symmetry changed one of 13 cases drawn at random, none of them an interstitial, by over 0.01 eV. That was Ni in TiN, by 0.06, which can leave its site in several directions. A metal's expansion is an estimate, corrected by the finer mesh's stress and a guessed stiffness, and can differ by 0.05 Å from its relaxed structure's.", "segregation_energy_on_the_site_nearest_the_fault's_middle_eV": {"r2SCAN": -0.066, "PBEsol": -0.065, "RPBE": -0.051}, "agreement": "The methods agree on the sign. They span 0.015, or 25% of their mean size.", "sites": [{"height_ang": 0.0, "segregation_energy_eV": {"r2SCAN": -0.066, "PBEsol": -0.065, "RPBE": -0.051}, "r2SCAN": {"without_the_guest": {"stacking": "hexagonal", "neighbours_ang": "12 Cu at 2.530", "bader_charge_e": 0.0}, "neighbours_ang": "6 Cu at 2.548, 6 Cu at 2.557", "move_off_the_site_ang": 0.0, "bader_charge_e": -0.05, "segregation_on_the_coarser_mesh_eV": -0.055}}, {"height_ang": -2.07, "segregation_energy_eV": {"r2SCAN": -0.044, "PBEsol": -0.047, "RPBE": -0.032}, "r2SCAN": {"without_the_guest": {"stacking": "cubic", "neighbours_ang": "9 Cu at 2.528, 3 Cu at 2.532", "bader_charge_e": 0.0}, "neighbours_ang": "6 Cu at 2.548, 6 Cu at 2.559", "move_off_the_site_ang": 0.01, "bader_charge_e": -0.04, "segregation_on_the_coarser_mesh_eV": -0.031}}, {"height_ang": -4.13, "segregation_energy_eV": {"r2SCAN": -0.007}, "r2SCAN": {"without_the_guest": {"stacking": "cubic", "neighbours_ang": "12 Cu at 2.528", "bader_charge_e": 0.0}, "neighbours_ang": "6 Cu at 2.548, 6 Cu at 2.558", "move_off_the_site_ang": 0.0, "bader_charge_e": -0.04, "segregation_on_the_coarser_mesh_eV": -0.007}}, {"height_ang": -6.2, "segregation_energy_eV": {"r2SCAN": -0.002}, "r2SCAN": {"without_the_guest": {"stacking": "cubic", "neighbours_ang": "12 Cu at 2.528", "bader_charge_e": 0.0}, "neighbours_ang": "6 Cu at 2.548, 6 Cu at 2.559", "move_off_the_site_ang": 0.0, "bader_charge_e": -0.04, "segregation_on_the_coarser_mesh_eV": -0.007}}, {"height_ang": -8.26, "role": "the reference", "stands_at_eV": 0.0, "r2SCAN": {"without_the_guest": {"stacking": "cubic", "neighbours_ang": "12 Cu at 2.528", "bader_charge_e": 0.0}, "neighbours_ang": "6 Cu at 2.548, 6 Cu at 2.558", "move_off_the_site_ang": 0.0, "bader_charge_e": -0.04}}], "change_in_the_fault's_energy_for_each_percent_of_those_sites_mJ_per_m2": {"about": "It's an estimate for dilute guests spread at random, with no segregation. One part sums the energies on the 5 atomic planes of Cu nearest the fault, and is uncertain by about 0.7, from the reference alone. The other is from the fault's own stress, as each per cent changes the lattice by +0.106%, taken as alike along all axes.", "r2SCAN": -4.7, "its_parts": {"from_the_sites": -4.8, "from_the_lattice": 0.2}}, "relaxation_volume_at_the_reference_from_the_cell's_pressure_r2SCAN_ang3": 3.6, "clean_fault_r2SCAN": {"energy_mJ_per_m2": 24.3, "expansion_along_the_normal_ang": 0.01, "volume_for_each_site_ang3": 11.43}, "perfect_crystal_r2SCAN": {"space_group": "Fm-3m (225)", "unstrained_cell_to_which_the_indices_refer": {"a_ang": 3.576, "b_ang": 3.576, "c_ang": 3.576, "alpha": 90.0, "beta": 90.0, "gamma": 90.0}, "bulk_modulus_at_fixed_shape_and_sites_GPa": 162}, "structures_r2SCAN": {"about": "The atoms are those nearest the guest, in Å from it, with z along the fault's normal.", "cell_ang": [[7.585, -4.379, 0.0], [0.0, 8.759, 0.0], [0.0, 0.0, 33.043]], "at_a_height_of_0.0_ang": ["Ge 0.000 0.000 0.000", "Cu 1.272 2.208 0.000", "Cu 2.548 -0.002 0.000", "Cu -1.276 -2.206 0.000", "Cu 1.276 -2.206 0.000", "Cu -2.548 -0.002 0.000", "Cu -1.272 2.208 0.000", "Cu -1.275 0.736 -2.091", "Cu -1.275 0.736 2.091", "Cu 0.000 -1.472 -2.091", "Cu 0.000 -1.472 2.091", "Cu 1.275 0.736 -2.091", "Cu 1.275 0.736 2.091", "Cu -2.538 -1.465 -2.085", "Cu -2.538 -1.465 2.085", "Cu 2.538 -1.465 -2.085", "Cu 2.538 -1.465 2.085", "Cu 0.000 2.930 -2.085", "Cu 0.000 2.930 2.085", "Cu 3.789 2.188 0.000", "Cu 0.000 -4.375 0.000", "Cu -3.789 2.188 0.000", "Cu -2.530 2.922 -2.079", "Cu -2.530 2.922 2.079", "Cu 1.265 -3.652 -2.079", "Cu 1.265 -3.652 2.079", "Cu -1.264 -0.730 -4.148", "Cu -1.264 -0.730 4.148", "Cu 0.000 1.459 -4.148", "Cu 0.000 1.459 4.148"], "at_the_reference": ["Ge 0.000 0.000 0.000", "Cu 1.274 2.206 0.000", "Cu 2.548 0.000 0.000", "Cu -1.274 -2.206 0.000", "Cu 1.274 -2.206 0.000", "Cu -2.548 0.000 0.000", "Cu -1.274 2.206 0.000", "Cu 1.275 0.736 -2.092", "Cu -1.275 -0.736 2.092", "Cu 1.275 -0.736 2.092", "Cu 0.000 -1.472 -2.092", "Cu 0.000 1.472 2.092", "Cu -1.275 0.736 -2.092", "Cu 2.536 1.464 2.083", "Cu -2.536 -1.464 -2.083", "Cu 0.000 -2.929 2.083", "Cu 2.536 -1.464 -2.083", "Cu -2.536 1.464 2.083", "Cu 0.000 2.929 -2.083", "Cu 3.793 2.190 0.000", "Cu 0.000 4.379 0.000", "Cu 3.793 -2.190 0.000", "Cu 2.530 -2.921 2.073", "Cu 1.265 -3.652 -2.073", "Cu -1.265 3.652 2.073", "Cu -2.530 2.921 -2.073", "Cu 1.264 0.730 4.149", "Cu -1.264 -0.730 -4.149", "Cu 0.000 -1.459 4.149", "Cu 1.264 -0.730 -4.149"]}, "run_times": ["r²SCAN relaxation of the perfect crystal, in the DFT code (1 atoms): 12 s on 8 vCPUs (AMD EPYC).", "r²SCAN relaxation of a fault, with single points of it and of the perfect crystal, in the DFT code, in which at least one calculation stopped for want of memory (16 atoms): 551 s on 16 vCPUs (AMD EPYC).", "a search of a guest's sites and forms on the learned potential PET-MAD (192 atoms): 63 s on 16 vCPUs (Intel Xeon).", "r²SCAN runs of the wide cell without a guest, in the DFT code, 2 runs (192 atoms): 77 to 359 s each on 16 vCPUs (AMD EPYC).", "r²SCAN relaxation and single point of a guest at one site, in the DFT code, 5 runs (192 atoms): 1,228 to 2,015 s each on 16 vCPUs (AMD EPYC).", "PBEsol search for the perfect crystal's volume, in the DFT code (1 atoms): 4 s on 8 vCPUs (AMD EPYC).", "PBEsol single points on r²SCAN's structures, in the DFT code, 3 runs (192 atoms): 456 to 597 s each on 16 vCPUs (AMD EPYC).", "RPBE search for the perfect crystal's volume, in the DFT code (1 atoms): 6 s on 8 vCPUs (AMD EPYC).", "RPBE single points on r²SCAN's structures, in the DFT code, 3 runs (192 atoms): 350 to 611 s each on 16 vCPUs (AMD EPYC)."]}